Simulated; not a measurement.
{"material": "amorphous Si₃₆N₃₄H₃₀ at 2.530 g/cm³", "nominal_atomic_percent": {"H": 30.0, "N": 34.0, "Si": 36.0}, "how_its_cells_were_made": "Learned potentials (NEPs) cooled 6 melts of about 127 atoms (starting temperature 3600 to 4000 K) at 8 to 34 K/ps, at the stated density. Of several coolings of each, the amorphous one of lowest energy was annealed by the learned potential PET-MAD. The amorphous ones were 1 from NEP89 and 5 from the NEP fitted to PBEsol. VASP, in r²SCAN+rVV10 without spin, then relaxed each glass's atoms at 0 K. Springs hindered gas molecules from forming while it was hot. The density is an input. So fast a quench leaves far more dangling bonds than a real film has, and the composition may really crystallise or unmix.", "cell": "Number 4 of 6. One cell's values scatter about the glass's.", "atoms_in_the_cell": {"H": 38, "N": 42, "Si": 45}, "structure": {"method": "A learned potential's quench, last relaxed in r²SCAN+rVV10 by our DFT code.", "cubic_cell_side_angstrom": 10.746, "positions_angstrom": {"H": [[2.21, 6.77, 5.19], [8.18, 8.83, 5.72], [6.42, 5.57, 0.59], [5.98, 1.66, 2.81], [9.94, 10.01, 1.75], [9.87, 7.0, 2.17], [9.88, 8.04, 4.26], [3.6, 9.19, 6.28], [10.2, 3.35, 3.31], [6.28, 5.51, 4.46], [4.82, 6.79, 2.81], [1.89, 4.18, 0.38], [6.61, 6.06, 2.41], [4.68, 6.89, 5.16], [1.44, 10.54, 1.8], [4.22, 0.82, 6.74], [4.48, 1.97, 5.04], [8.66, 10.52, 5.61], [0.08, 10.17, 3.62], [5.15, 10.2, 6.71], [9.58, 8.42, 6.47], [7.33, 9.59, 7.16], [9.36, 9.32, 0.04], [1.47, 1.93, 1.49], [8.44, 6.02, 0.81], [10.38, 10.7, 6.72], [2.66, 4.71, 1.86], [5.12, 9.92, 4.96], [0.91, 5.47, 3.12], [10.44, 4.64, 1.1], [3.29, 0.79, 2.7], [5.05, 0.07, 1.0], [3.57, 7.76, 4.32], [10.32, 5.88, 5.21], [7.58, 10.6, 1.67], [2.88, 9.81, 4.06], [2.88, 6.33, 2.17], [0.44, 2.85, 10.46]], "N": [[3.67, 2.38, 5.5], [1.2, 0.53, 9.87], [6.97, 1.72, 5.66], [3.65, 6.9, 7.41], [1.36, 8.06, 2.9], [5.2, 4.71, 6.51], [5.81, 9.79, 9.32], [1.27, 1.98, 6.86], [7.93, 3.56, 7.35], [6.52, 7.26, 6.76], [1.19, 8.54, 0.16], [8.81, 3.89, 10.04], [9.0, 1.04, 3.44], [6.58, 5.38, 8.77], [0.83, 6.89, 7.35], [9.28, 1.44, 0.52], [7.77, 7.82, 9.39], [8.91, 6.17, 7.35], [7.89, 3.43, 2.05], [2.46, 6.2, 9.8], [10.66, 9.12, 8.59], [1.09, 9.07, 5.7], [8.24, 4.36, 4.78], [10.67, 4.25, 7.89], [4.95, 0.3, 7.24], [4.48, 4.22, 10.14], [2.34, 3.16, 8.92], [9.78, 1.78, 8.53], [9.68, 2.22, 5.69], [3.79, 4.88, 4.17], [6.72, 8.12, 3.84], [5.12, 4.04, 2.3], [3.55, 8.86, 1.86], [5.71, 2.62, 8.27], [1.23, 1.67, 4.1], [6.33, 8.49, 1.14], [4.07, 1.27, 10.08], [3.02, 9.14, 9.06], [6.48, 2.42, 0.28], [4.99, 7.17, 9.89], [10.42, 6.25, 9.83], [2.33, 4.59, 6.51]], "Si": [[9.48, 5.25, 0.13], [3.23, 7.53, 2.93], [5.58, 5.56, 10.14], [8.17, 2.78, 0.44], [1.09, 6.8, 10.69], [9.24, 3.42, 8.45], [8.16, 3.0, 5.79], [3.52, 7.42, 9.05], [6.23, 8.35, 10.17], [6.43, 1.36, 7.33], [1.89, 9.17, 1.58], [2.59, 9.91, 5.51], [1.35, 9.58, 9.54], [2.6, 1.43, 9.11], [4.21, 10.55, 8.93], [5.04, 6.47, 6.5], [7.8, 0.48, 4.65], [0.17, 8.44, 7.02], [6.26, 2.86, 1.96], [10.43, 1.37, 6.99], [6.3, 4.11, 7.7], [3.45, 3.91, 2.78], [2.23, 6.32, 6.57], [2.79, 4.46, 10.0], [10.42, 5.92, 8.13], [1.45, 3.55, 7.53], [2.29, 1.89, 2.72], [2.21, 1.45, 5.55], [9.04, 9.11, 9.37], [8.96, 0.35, 1.83], [10.27, 2.03, 4.09], [0.55, 6.56, 2.2], [7.3, 10.33, 8.46], [5.13, 9.59, 1.78], [7.41, 7.59, 2.26], [5.34, 5.44, 3.35], [3.79, 4.1, 5.69], [5.17, 2.57, 9.92], [0.36, 8.84, 4.15], [8.88, 5.85, 5.57], [10.58, 1.57, 10.09], [7.47, 6.71, 8.11], [8.72, 4.58, 3.08], [6.12, 9.76, 3.86], [7.47, 7.64, 5.31]]}}, "density": {"method": "It's an input.", "g_per_cm3": 2.53}, "pressure": {"method": "The static pressure at that density, in r²SCAN+rVV10 by our DFT code.", "known_error": "It was within 1.5 GPa of VASP's in 19 films. It depends on the quench, and isn't a prediction of a deposited film's stress.", "gpa": 4.0}, "thermal_conductivity": {"method": "Calculated by the harmonic theory of Allen and Feldman, in r²SCAN+rVV10 without spin, by our plane-wave PAW DFT code. That relaxed the cell's atoms again at its volume, to 0.003 eV/Å, and found its force constants by perturbation theory, at 500 eV and the k-point (¼, ¼, ¼). They were interpolated to 4×4×4 wavevectors, with the long-ranged forces of the Born charges. A mode's diffusivity sums its couplings to the others by the heat flux, and we gave that sum's delta function a Gaussian's standard deviation of 1.8 meV, which is four spacings of the lower half of the modes. The modes have Bose–Einstein statistics, and the structure is frozen at every temperature. Anharmonicity, the long free paths of sound waves, any electrons' heat and a film's interfaces are left out.", "known_error": "It failed its check, and can read far too low. For 17 films of silicon nitride, silicon and carbon at room temperature, it gave a median 0.7 of the measured value, and 0.4 to 1.0 for eight in ten. It told them apart no better than one constant does. Hydrogenated silicon came out at a third of the measured value, and a bulk diamond-like carbon at under a tenth. Three carbon films read 0.8 to 1.5 at room temperature, and 0.4 to 0.9 at 100 K.", "cautions": ["Some of these results are doubtful; see the notes after them."], "at_300_k_w_per_m_k": 0.942, "along_x_y_and_z_at_300_k_w_per_m_k": [1.04, 0.943, 0.839], "by_temperature_w_per_m_k": {"100 K": 0.398, "150 K": 0.594, "200 K": 0.741, "250 K": 0.854, "300 K": 0.942, "400 K": 1.07, "500 K": 1.14, "600 K": 1.19}, "notes_on_the_results": {"cautions": ["In this cell, halving or doubling the Gaussian changes the value at 100 K by 11%."]}}, "dielectric_response": {"method": "Perturbation theory in r²SCAN+rVV10 by our DFT code, on a shifted 2×2×2 mesh, with the ions' part from the harmonic modes at Γ. One soft mode can dominate that part in a cell.", "known_error": "These weren't checked against measurements, and defect levels in a quenched cell's gap can inflate them. In 16 cells the electronic constant was a median 7% above that of a method in VASP, and the static one 11%.", "electronic_dielectric_constant": 4.62, "static_dielectric_constant": 8.31, "mean_born_charges_e": {"H": -0.41, "N": -2.54, "Si": 2.72}}, "run_times": ["r²SCAN+rVV10 relaxation, perturbation theory with a field and Allen–Feldman sums in our DFT code (125 atoms): 800 s on 16 vCPUs (AMD EPYC)."]}